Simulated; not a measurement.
{"formula": "La6PdSn2", "space_group": "P-62m", "property": "plasma frequency and Fermi velocity", "method": {"name": "r²SCAN", "program": "The DFT code and BoltzTraP2 26.3.1", "known_error": "In our tests on 28 metals, its plasma frequencies missed the measured ones by 13% in the median and were mostly too high, most of all in the magnets Fe and FeSn, at 1.7 and 2.6 times the measured."}, "notes": ["BoltzTraP2 interpolated the bands from 737 irreducible k-points. The sums over the Fermi surface are at 300 K, without spin–orbit coupling, averaged over magnetic domains. The plasma frequency is Drude's, unscreened. All electrons are taken to have one mean free path λ, which isn't calculated. Correlations that make electrons heavier are left out.", "These are the figures of the magnetic order that is given, and can change much with that order.", "The remaining notes are on the crystal's structure and ground state.", "r²SCAN can give a metal moments that are too large, or that the real one lacks, and can choose the wrong order."], "caution": "The crystal's structure or ground state is in some doubt; see the notes after the results.", "structure": {"cell": {"a": 8.737, "c": 4.413}, "sites": [["La", "3f", 0.4136, 0, 0], ["La", "3g", 0.7565, 0, 0.5], ["Pd", "1a", 0, 0, 0], ["Sn", "2d", "1/3", "2/3", 0.5]], "relaxed_in": "r²SCAN", "starting_structure": "a calculated one from the Alexandria database"}, "values": {"plasma_frequency_eV": 1.36, "rms_fermi_velocity_1e5_m_per_s": 1.6, "resistivity_times_mean_free_path_1e-16_ohm_m2": 47.0, "lowest_plasma_frequency_eV": 1.12, "highest_plasma_frequency_eV": 1.74, "resistivity_times_mean_free_path_along_best_axis_1e-16_ohm_m2": 31.1, "resistivity_times_mean_free_path_along_worst_axis_1e-16_ohm_m2": 63.2}, "ground_state": {"method": "r²SCAN", "program": "dft", "energy_above_hull_meV_per_atom": 22, "magnetic_order": "antiferromagnetic", "kind_of_order_is_decided_in_this_method": false}, "notes_on_the_results": {"notes": ["The plasma frequency is 1.12 eV in the ab plane and 1.74 along c, with a root mean square of 1.36. On their own k-mesh, these sums have 0.89 states per eV and atom at the Fermi level.", "The resistivity times λ is 63.2 × 10⁻¹⁶ Ω m² in the ab plane and 31.1 along c, with a harmonic mean of 47.0.", "The remaining notes are on the crystal's structure and ground state.", "The magnetic order is undecided, since the lowest states are too close to rank with confidence.", "In its magnetic order, a distortion strains the crystal by up to 0.2% and shifts atoms by up to 0.02 Å, which is averaged out in the structure that is given."]}, "run_times": {"this_property": ["r²SCAN single point with band energies, 8 runs (18 atoms, 198 k-points, spin-polarised): from 2.9 min (bands at 46 k-points) to 7.3 min (bands at 320 k-points) on 16 vCPUs (AMD EPYC), summing to 45 min.", "BoltzTraP2, band interpolation and Boltzmann transport, 4 runs (18 atoms): from 5 s (26 bands, 46 irreducible k-points) to 9 s (28 bands, 737 irreducible k-points) on 4 vCPUs (AMD EPYC), summing to 24 s.", "Together these used 12 vCPU-hours."]}}